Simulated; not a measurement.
{"formula": "Pm6CoCl10", "space_group": "P-1", "property": "altermagnetism and spin splitting", "method": {"name": "r²SCAN+rVV10", "program": "our DFT code", "known_error": "Its classing of a given order agreed with a second analysis for all 137 antiferromagnets in our tests, so it is as sure as the calculated order and structure."}, "notes": ["The class leaves out the moments of the 4f electrons that are held in the core, and so holds only while those have no order of their own.", "The remaining notes are on the crystal's structure and ground state.", "Pm is calculated as trivalent, with its 4f electrons held in the core, so their moment and levels are left out. Its PAW file is pslibrary's, regenerated with an added f projector that was set by agreement with VASP.", "Without a U, the gap in r²SCAN+rVV10 of a compound with moments on an open d shell can be several times too narrow.", "r²SCAN+rVV10 can choose the wrong magnetic order, or give one to a crystal that really has none."], "structure": {"cell": {"a": 7.212, "b": 8.846, "c": 8.96, "alpha": 111.18, "beta": 97.12, "gamma": 108.2}, "sites": [["Pm", "2i", 0.018, 0.6932, 0.8952], ["Pm", "2i", 0.1387, 0.0524, 0.7495], ["Pm", "2i", 0.3835, 0.1577, 0.2029], ["Co", "1a", 0, 0, 0], ["Cl", "2i", 0.099, 0.3744, 0.837], ["Cl", "2i", 0.1847, 0.7293, 0.6338], ["Cl", "2i", 0.2562, 0.0765, 0.4552], ["Cl", "2i", 0.3807, 0.4842, 0.2886], ["Cl", "2i", 0.4426, 0.8253, 0.074]], "relaxed_in": "r²SCAN+rVV10", "starting_structure": "a guess, made by putting other elements into another crystal's structure, and relaxing or resizing it with learned potentials"}, "values": {"is_altermagnet_without_4f_moments": false, "largest_spin_moment_within_a_sphere_without_4f_moments_μB": 0.44}, "ground_state": {"method": "r²SCAN+rVV10", "program": "our DFT code", "energy_above_hull_meV_per_atom": 0, "magnetic_order_without_4f_moments": "antiferromagnetic"}, "notes_on_the_results": {"notes": ["In the calculated order, spins are opposed in all of the Co–Co pairs at 7.21 Å and in all at 8.85 Å. The real crystal's pattern can be another.", "It isn't an altermagnet, since a translation takes one spin's atoms to the other's, which makes the two spins' bands the same at every k-point. None of the orders that were searched is one.", "The remaining notes are on the crystal's structure and ground state.", "Going by its neighbours Nd and Sm, Pm is probably divalent in salts such as its diiodide, but is held trivalent here. So this crystal may really lie above a mixture that holds Pm²⁺."]}}